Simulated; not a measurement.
{"formula": "CdSc2S4", "space_group": "Fd-3m", "property": "electric field gradients and quadrupole couplings", "method": {"name": "r²SCAN", "program": "dft", "known_error": "In our tests on 74 crystals, 83 quadrupole couplings of various elements lay typically 10% from the measured ones, and within 25% four times in five, though small ones can be far off."}, "notes": ["The gradients are for atoms at rest. Vzz is the tensor's principal value of largest size. A coupling is the size of eQVzz/h, for the isotope's tabulated quadrupole moment Q (Stone, IAEA, INDC(NDS)-0833, 2021).", "The remaining notes are on the crystal's structure and ground state.", "The gap in r²SCAN is typically 20 to 30% too narrow, by our tests."], "structure": {"origin_choice": 2, "cell": {"a": 10.774}, "sites": [["Cd", "8a", 0.125, 0.125, 0.125], ["Sc", "16d", 0.5, 0.5, 0.5], ["S", "32e", 0.2603, 0.2603, 0.2603]], "relaxed_in": "r²SCAN", "starting_structure": "a calculated one from the Materials Project"}, "values": {"sites": {"Cd": {"Vzz_1e21_V_per_m2": 0.0}, "Sc": {"Vzz_1e21_V_per_m2": -0.26, "asymmetry": 0.0, "Vzz_axis": "along ⟨111⟩", "isotope": "45Sc", "quadrupole_coupling_size_MHz": 1.41, "highest_NQR_line_MHz": 0.302}, "S": {"Vzz_1e21_V_per_m2": 4.59, "asymmetry": 0.0, "isotope": "33S", "quadrupole_coupling_size_MHz": 7.7, "highest_NQR_line_MHz": 3.85}}}, "ground_state": {"method": "r²SCAN", "program": "dft", "energy_above_hull_meV_per_atom": 0, "magnetic_order": "none"}, "notes_on_the_results": {"notes": ["Among the atoms of Sc, Vzz lies along 4 different directions."]}, "run_times": {"this_property": ["r²SCAN single point with electric field gradients (14 atoms, 5×5×5 k-mesh): 7 s on 4 vCPUs (AMD EPYC)."]}}